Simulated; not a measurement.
{"formula": "Ba2BeNpSe5", "space_group": "Cmc2_1", "property": "electric field gradients and quadrupole couplings", "method": {"name": "r²SCAN+rVV10", "program": "dft", "known_error": "In our tests on 74 crystals, none a known magnet or with a U, 83 quadrupole couplings lay typically 10% from the measured ones, but small ones can be far off, and in four salts with nearly degenerate d orbitals Fe's Mössbauer splittings were mostly 1.6 to 3 times too large."}, "notes": ["The gradients are for atoms at rest. Vzz is the tensor's principal value of largest size. A coupling is the size of eQVzz/h, for the isotope's tabulated quadrupole moment Q (Stone, IAEA, INDC(NDS)-0833, 2021). A site's number counts its element's sites in the structure's order.", "Spin–orbit coupling is left out, which can move the gradients at and beside Np. In our tests it moved some heavy elements' by next to nothing, and Bi's in Bi₂Se₃ by over half.", "The gradients are those of the magnetic state, whose order, uneven filling of the orbitals or slight distortion can give a site a gradient or an asymmetry that the structure's symmetry forbids. Where it makes a site's atoms differ, the largest is given. An NQR line leaves out the hyperfine field of that order, which would split it.", "The remaining notes are on the crystal's structure and ground state.", "A partly filled 5f shell has several states in r²SCAN, and a calculation can end in one that is up to 0.1 eV per atom above the lowest, with another gap and another ranking of the magnetic orders.", "The ground state's moments on neptunium are the spins alone, without the orbital moments that spin–orbit coupling brings. The real moments on neptunium, and their order, may be quite different, or they may vanish.", "r²SCAN puts the filled 5f levels of neptunium too high and the empty ones too low, so the real gap may be much wider than r²SCAN's.", "With spin–orbit coupling a gap in r²SCAN+rVV10 is usually too narrow, so it needn't be nearer the real one than the gap without.", "r²SCAN+rVV10 can choose the wrong magnetic order, or give one to a crystal that really has none."], "caution": "Some of these results are doubtful; see the notes after them.", "values": {"sites": {"Ba1": {"Vzz_1e21_V_per_m2": 7.41, "asymmetry": 0.96, "Vzz_axis": "at 85° to its shortest bond (to Se)", "isotope": "137Ba", "quadrupole_coupling_size_MHz": 42.3, "highest_NQR_line_MHz": 24.2}, "Ba2": {"Vzz_1e21_V_per_m2": 5.59, "asymmetry": 0.26, "Vzz_axis": "at 71° to its shortest bond (to Se)", "isotope": "137Ba", "quadrupole_coupling_size_MHz": 31.9, "highest_NQR_line_MHz": 16.1}, "Be": {"Vzz_1e21_V_per_m2": -0.37, "asymmetry": 0.29, "isotope": "9Be", "quadrupole_coupling_size_MHz": 0.471, "highest_NQR_line_MHz": 0.239}, "Np": {"Vzz_1e21_V_per_m2": null}, "Se1": {"Vzz_1e21_V_per_m2": 12.5, "asymmetry": 0.26}, "Se2": {"Vzz_1e21_V_per_m2": -3.02, "asymmetry": 0.66}, "Se3": {"Vzz_1e21_V_per_m2": 5.85, "asymmetry": 0.33}, "Se4": {"Vzz_1e21_V_per_m2": -2.37, "asymmetry": 0.19}, "Se5": {"Vzz_1e21_V_per_m2": 10.3, "asymmetry": 0.44}}}, "structure": {"cell": {"a": 4.22, "b": 18.143, "c": 13.343}, "sites": [["Ba", "4a", 0, 0.1164, 0], ["Ba", "4a", 0, 0.1218, 0.3548], ["Be", "4a", 0, 0.4404, 0.2763], ["Np", "4a", 0, 0.1918, 0.6667], ["Se", "4a", 0, 0.0389, 0.6868], ["Se", "4a", 0, 0.3024, 0.0241], ["Se", "4a", 0, 0.3151, 0.3136], ["Se", "4a", 0, 0.343, 0.6762], ["Se", "4a", 0, 0.4999, 0.4164]], "relaxed_in": "r²SCAN+rVV10", "starting_structure": "a calculated one from the Alexandria database"}, "ground_state": {"method": "r²SCAN+rVV10", "program": "dft", "energy_above_hull_meV_per_atom": 31, "magnetic_order": "antiferromagnetic"}, "notes_on_the_results": {"notes": ["In 10²¹ V/m², Vzz comes out as +13.1 (asymmetry 0.77) at Np. That isn't given as a value, since the f shell may be partly filled, and this calculation can't be relied on for which of its orbitals are filled.", "Where the asymmetry is near 1, Vzz's sign and axis say little.", "The remaining notes are on the crystal's structure and ground state.", "The ground state's band edges weren't searched for again with spin–orbit coupling, so its gap with that may be too wide."]}, "run_times": {"this_property": ["r²SCAN+rVV10 single point with electric field gradients (36 atoms, 40 k-points, spin-polarised): 8.6 min on 16 vCPUs (Intel Xeon)."]}}